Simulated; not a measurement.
{"material": "amorphous SiO₂/largely crystalline HfO₂ with an oxide layer of 75% La and 25% Tc", "family": "dipole layers between amorphous silica and largely crystalline hafnia", "design": {"dopant": "La", "codopant": "Tc", "share": 25}, "added_cations_1e14_per_cm2": {"La": 5.44, "Tc": 1.81}, "method": "Learned potentials made this structure. NEP89 quenched the two films, and PET-MAD relaxed them, and then, with every mass set to 25 u, melted the middle of the stack at 5000 K, held it at 3200 K for 4.5 ps, cooled it to 1400 K in 9 ps and then to 100 K, and relaxed it. r²SCAN at 500 eV (PAW, Γ point, dipole correction) then relaxed it for up to 12 steps, towards 0.12 eV/Å. Atoms tagged 0 stayed where the potentials put them, and those tagged 2 moved as one body. The undoped stacks' and crystalline oxides' values were calculated beforehand in the DFT code, with the same PAW files. A threshold shift is the vacuum step of a blank, which is the same stack with a layer of HfO₂, less this stack's. In trials with Tc alone, no chain of bonds joined the silica to the hafnia in 8 of 11 cells. The shift of such a cell is that of two separate faces with the oxide between them, and not of a bonded gate stack.", "check_against_measurements": "This method missed its check: for six elements, differences between mean shifts were 0.32 V off, where 0.25 was allowed and predicting no change gives 0.44. That supports a large change's direction, and not its size. The other quantities are unchecked. No measured shift was compared for Tc.", "limits": "There is no silicon channel, gate metal or fixed charge, and the layer was put at the interface by hand. The potentials have no explicit long-range electrostatics. PET-MAD's energies favour large dipoles more than r²SCAN's do, so it probably exaggerates differences between layers. The slab's free faces can set its gap. The melt's height is fixed by an assumed volume for each oxide, which the added thickness mostly repeats.", "note": "This is one small glass. Its step scatters from glass to glass by 0.6 to 1.2 V, depending on the layer, so only the mean of many is a prediction. A state's shares are as the DFT code divides it among the atoms, and another division would give other shares.", "zero_of_the_shifts": "The blank only adds HfO₂ to HfO₂, which should shift nothing, yet its vacuum step lies 0.26 ± 0.05 V from that of the stack with no layer, for an unknown cause. So the zero of these shifts is unsure by about that much, and those from the blank were mostly more negative than the measured ones.", "threshold_shift_of_all_cells_V": {"mean": -0.511, "standard_error": 0.071, "cells": 113, "mean_from_the_stack_with_no_layer": -0.247}, "r2SCAN": {"vacuum_step_hafnia_less_silica_eV": -0.488, "slab_gap_eV": 0.612, "highest_filled_state_shares": {"O": 0.92, "Si": 0.0, "Hf": 0.02, "La": 0.05, "Tc": 0.0}, "lowest_empty_state_shares": {"O": 0.48, "Si": 0.0, "Hf": 0.03, "La": 0.0, "Tc": 0.49}, "threshold_shift_V": -1.152, "largest_force_left_eV_per_angstrom": 0.096, "dopants": {"La": {"effective_coordination_number": 4.95, "oxygen_bond_angstrom": 2.412, "share_of_its_oxygens_on_Si": 0.33, "share_of_its_oxygens_on_Hf": 0.54}, "Tc": {"effective_coordination_number": 4.55, "oxygen_bond_angstrom": 1.773, "share_of_its_oxygens_on_Si": 0.0, "share_of_its_oxygens_on_Hf": 0.7}}, "Si_O_Si_bridges": 44, "oxygens_on_one_Si": 8, "O_O_bonds": 0}, "HSE06_on_that_structure": {"vacuum_step_hafnia_less_silica_eV": -0.596, "slab_gap_eV": 1.292}, "structure_from_the_learned_potentials": {"cell_angstrom": [10.5, 10.5, 30.0], "elements": "O O Si O Si O Si O O O O Si O Si O O Si O O O O O O Si O O O O Si O O O Si Si Si O O Si O O Si O Si O O Si Si O O Si O Si Si O Si Si O O O O O O O O O O O Si O O Si Si O O Hf Hf O O O Hf Hf O O O O Hf Hf O Hf O Hf Hf O O O O O O O Hf Hf O O O O O O O O O Hf Hf O O O Hf Hf O O Hf O Hf O O O O Hf O Hf Hf O Hf Hf O O O O O Hf O Hf O O O La O O La La O O O O O O O O Tc O O La Tc La O O O O La", "tags": "000011001110110101010000001100001000010110110011101011110100011001001010111221221112122122212111212211112111122112121222212221112221122212121221111111111111111111111111", "positions_angstrom": [[2.664, 7.051, 7.444], [5.564, 3.476, 7.916], [6.219, 0.589, 6.946], [2.446, 10.055, 8.856], [5.878, 2.942, 11.209], [7.672, 9.797, 9.946], [6.163, 3.412, 6.415], [1.375, 8.033, 5.411], [8.879, 8.656, 11.905], [7.227, 6.443, 10.246], [4.341, 8.793, 11.669], [8.824, 4.387, 7.233], [7.128, 3.962, 11.029], [6.792, 2.456, 14.004], [7.292, 1.156, 8.058], [0.492, 6.657, 13.723], [5.41, 6.345, 5.922], [3.992, 7.001, 9.83], [6.736, 7.254, 5.612], [10.401, 9.832, 10.01], [0.376, 8.959, 7.663], [8.032, 5.595, 7.913], [9.531, 3.603, 8.474], [0.558, 3.048, 8.496], [3.46, 4.846, 8.494], [6.916, 9.828, 6.211], [7.887, 1.452, 13.176], [5.673, 2.786, 12.796], [0.179, 8.973, 6.065], [4.008, 6.889, 5.228], [3.392, 2.081, 8.516], [5.607, 4.732, 5.598], [1.845, 5.871, 13.211], [7.649, 8.38, 6.403], [3.836, 6.4, 8.371], [9.908, 4.815, 6.093], [5.872, 1.86, 5.949], [0.154, 4.031, 11.346], [5.21, 6.528, 7.52], [1.775, 8.245, 10.305], [9.212, 1.558, 12.196], [7.77, 8.082, 8.014], [7.873, 5.362, 11.371], [9.412, 7.542, 9.63], [9.162, 8.438, 5.766], [3.307, 0.58, 7.893], [8.107, 6.827, 8.944], [9.913, 3.021, 12.372], [1.363, 4.741, 12.122], [0.934, 4.253, 5.987], [2.584, 7.041, 12.282], [4.21, 3.451, 8.779], [7.496, 0.926, 9.707], [2.841, 7.34, 16.57], [1.114, 9.202, 9.112], [9.037, 8.986, 10.335], [0.987, 2.714, 5.366], [4.6, 3.491, 10.368], [1.383, 4.032, 7.517], [1.86, 5.415, 5.354], [4.829, 0.07, 7.642], [0.876, 3.235, 10.073], [8.746, 1.52, 10.573], [2.594, 0.757, 6.438], [7.766, 3.491, 6.434], [10.322, 0.46, 12.521], [0.278, 0.039, 5.558], [2.464, 6.873, 5.824], [7.597, 6.096, 12.764], [0.528, 1.597, 7.747], [3.265, 7.823, 11.022], [1.073, 1.298, 6.217], [3.384, 2.961, 16.714], [8.421, 10.279, 16.815], [3.355, 5.196, 20.396], [2.482, 8.606, 24.352], [1.011, 8.609, 22.958], [2.51, 3.394, 20.566], [8.982, 8.617, 22.751], [2.484, 1.604, 24.351], [8.841, 8.501, 20.539], [2.384, 8.893, 18.779], [10.116, 6.916, 21.187], [1.336, 10.357, 24.772], [5.122, 3.126, 20.903], [2.483, 5.102, 24.349], [10.399, 3.355, 23.236], [0.756, 10.142, 17.145], [7.736, 5.108, 24.336], [3.781, 6.855, 24.721], [5.146, 6.856, 23.246], [3.435, 1.573, 20.536], [3.779, 10.355, 24.727], [4.872, 6.902, 21.1], [4.919, 10.46, 21.072], [7.718, 6.695, 20.449], [8.982, 1.606, 22.754], [10.207, 10.37, 21.114], [1.014, 5.105, 22.953], [5.143, 10.356, 23.248], [8.98, 1.494, 20.609], [5.125, 5.109, 19.224], [7.23, 1.735, 19.494], [2.576, 5.226, 18.494], [3.728, 8.61, 22.766], [7.337, 8.604, 18.913], [2.312, 6.867, 20.639], [7.512, 4.157, 19.905], [7.592, 3.706, 14.609], [6.258, 8.607, 22.952], [5.147, 3.355, 23.245], [4.647, 1.426, 16.683], [6.062, 3.38, 17.608], [6.26, 1.604, 22.959], [10.147, 8.703, 19.082], [10.401, 6.856, 23.234], [3.331, 8.545, 20.717], [9.033, 6.86, 24.704], [6.59, 10.354, 24.77], [7.735, 8.608, 24.337], [8.986, 5.108, 22.751], [7.181, 8.404, 16.66], [1.336, 3.356, 24.772], [9.031, 10.359, 24.714], [3.732, 1.603, 22.765], [2.244, 1.313, 18.926], [3.862, 8.809, 17.352], [5.899, 1.694, 15.139], [7.737, 1.605, 24.342], [10.398, 10.359, 23.239], [3.78, 3.352, 24.721], [6.186, 10.356, 19.46], [0.941, 10.327, 19.404], [6.26, 5.108, 22.951], [6.591, 3.36, 24.767], [1.338, 6.854, 24.767], [10.142, 1.777, 15.776], [9.03, 3.358, 24.707], [6.026, 6.948, 19.406], [3.732, 5.102, 22.765], [9.198, 5.194, 20.62], [1.014, 1.607, 22.957], [6.592, 6.858, 24.765], [7.736, 10.246, 20.787], [0.549, 8.848, 12.673], [6.621, 8.496, 14.771], [2.875, 5.339, 14.287], [6.543, 8.29, 12.629], [3.825, 5.226, 16.332], [3.441, 10.432, 16.31], [4.797, 8.635, 19.296], [9.888, 3.289, 21.132], [5.606, 7.234, 17.289], [9.464, 5.109, 10.985], [6.19, 1.501, 10.467], [10.095, 1.378, 18.976], [0.466, 4.967, 16.426], [9.968, 0.132, 16.139], [10.27, 5.093, 19.024], [5.775, 10.091, 17.39], [1.196, 3.31, 18.124], [6.106, 3.271, 19.309], [0.786, 6.861, 17.885], [4.84, 1.558, 18.909], [8.677, 7.132, 16.509], [2.321, 10.319, 20.971], [10.108, 9.602, 14.785], [9.233, 5.343, 15.034]]}, "structure_after_r2SCAN": {"cell_angstrom": [10.5, 10.5, 30.0], "elements": "O O Si O Si O Si O O O O Si O Si O O Si O O O O O O Si O O O O Si O O O Si Si Si O O Si O O Si O Si O O Si Si O O Si O Si Si O Si Si O O O O O O O O O O O Si O O Si Si O O Hf Hf O O O Hf Hf O O O O Hf Hf O Hf O Hf Hf O O O O O O O Hf Hf O O O O O O O O O Hf Hf O O O Hf Hf O O Hf O Hf O O O O Hf O Hf Hf O Hf Hf O O O O O Hf O Hf O O O La O O La La O O O O O O O O Tc O O La Tc La O O O O La", "tags": "000011001110110101010000001100001000010110110011101011110100011001001010111221221112122122212111212211112111122112121222212221112221122212121221111111111111111111111111", "positions_angstrom": [[2.664, 7.051, 7.444], [5.564, 3.476, 7.916], [6.219, 0.589, 6.946], [2.446, 10.055, 8.856], [5.808, 2.858, 11.155], [7.703, 9.773, 9.978], [6.163, 3.412, 6.415], [1.375, 8.033, 5.411], [8.947, 8.61, 11.912], [7.169, 6.432, 10.198], [4.312, 8.845, 11.557], [8.824, 4.387, 7.233], [7.042, 3.891, 10.964], [6.647, 2.206, 13.888], [7.292, 1.156, 8.058], [0.542, 6.654, 13.734], [5.41, 6.345, 5.922], [3.98, 6.982, 9.837], [6.736, 7.254, 5.612], [10.406, 9.857, 9.989], [0.376, 8.959, 7.663], [8.032, 5.595, 7.913], [9.531, 3.603, 8.474], [0.558, 3.048, 8.496], [3.46, 4.846, 8.494], [6.916, 9.828, 6.211], [7.836, 1.379, 13.042], [5.552, 2.644, 12.719], [0.179, 8.973, 6.065], [4.008, 6.889, 5.228], [3.392, 2.081, 8.516], [5.607, 4.732, 5.598], [1.822, 5.856, 13.092], [7.649, 8.38, 6.403], [3.836, 6.4, 8.371], [9.908, 4.815, 6.093], [5.872, 1.86, 5.949], [0.07, 4.027, 11.255], [5.21, 6.528, 7.52], [1.746, 8.216, 10.268], [9.196, 1.553, 12.141], [7.77, 8.082, 8.014], [7.794, 5.283, 11.255], [9.412, 7.525, 9.626], [9.162, 8.438, 5.766], [3.307, 0.58, 7.893], [8.11, 6.83, 8.934], [9.823, 3.07, 12.352], [1.229, 4.863, 11.94], [0.934, 4.253, 5.987], [2.598, 7.084, 12.282], [4.21, 3.451, 8.779], [7.502, 0.893, 9.692], [2.684, 6.772, 16.164], [1.111, 9.208, 9.108], [9.091, 8.971, 10.358], [0.987, 2.714, 5.366], [4.538, 3.461, 10.368], [1.383, 4.032, 7.517], [1.86, 5.415, 5.354], [4.829, 0.07, 7.642], [0.849, 3.17, 10.075], [8.752, 1.533, 10.522], [2.594, 0.757, 6.438], [7.766, 3.491, 6.434], [10.341, 0.514, 12.514], [0.278, 0.039, 5.558], [2.464, 6.873, 5.824], [7.578, 5.953, 12.682], [0.528, 1.597, 7.747], [3.224, 7.846, 10.985], [1.073, 1.298, 6.217], [3.115, 2.384, 16.213], [8.01, 9.845, 16.804], [3.055, 4.618, 19.966], [2.178, 7.996, 23.873], [0.707, 7.998, 22.479], [2.225, 2.817, 20.154], [8.678, 8.007, 22.272], [2.18, 0.994, 23.872], [8.582, 7.896, 20.073], [2.124, 8.364, 18.281], [9.825, 6.311, 20.7], [1.032, 9.747, 24.293], [4.845, 2.56, 20.459], [2.179, 4.492, 23.87], [10.095, 2.745, 22.757], [0.45, 9.675, 16.638], [7.432, 4.497, 23.857], [3.477, 6.244, 24.242], [4.842, 6.246, 22.767], [3.108, 1.002, 20.102], [3.475, 9.745, 24.248], [4.552, 6.272, 20.614], [4.603, 9.883, 20.597], [7.449, 6.024, 19.901], [8.678, 0.996, 22.275], [9.922, 9.774, 20.623], [0.71, 4.494, 22.474], [4.839, 9.746, 22.769], [8.706, 0.877, 20.136], [4.869, 4.462, 18.772], [6.926, 1.166, 19.071], [2.387, 4.623, 18.044], [3.424, 8.0, 22.287], [7.032, 8.019, 18.54], [1.998, 6.295, 20.119], [7.25, 3.532, 19.331], [7.301, 3.462, 14.62], [5.954, 7.997, 22.473], [4.843, 2.745, 22.766], [4.375, 0.876, 16.233], [5.742, 2.781, 17.137], [5.956, 0.994, 22.48], [9.882, 8.124, 18.619], [10.097, 6.246, 22.755], [3.033, 7.966, 20.244], [8.729, 6.249, 24.225], [6.286, 9.744, 24.291], [7.431, 7.997, 23.858], [8.682, 4.498, 22.272], [6.989, 7.912, 16.336], [1.032, 2.746, 24.293], [8.727, 9.749, 24.235], [3.428, 0.993, 22.286], [1.994, 0.74, 18.451], [3.622, 8.288, 16.881], [5.779, 1.222, 14.853], [7.433, 0.995, 23.862], [10.094, 9.749, 22.76], [3.476, 2.741, 24.242], [5.9, 9.782, 19.051], [0.673, 9.746, 18.908], [5.956, 4.497, 22.472], [6.287, 2.749, 24.288], [1.034, 6.243, 24.288], [9.643, 1.527, 15.77], [8.726, 2.748, 24.228], [5.738, 6.364, 18.942], [3.428, 4.492, 22.286], [8.955, 4.581, 20.131], [0.71, 0.997, 22.478], [6.288, 6.248, 24.286], [7.455, 9.659, 20.342], [0.559, 8.902, 12.886], [6.354, 8.228, 14.526], [2.885, 5.063, 13.95], [6.489, 8.206, 12.402], [3.73, 4.665, 15.961], [3.195, 9.863, 15.755], [4.514, 8.042, 18.847], [9.582, 2.667, 20.638], [5.441, 6.637, 16.869], [9.358, 5.037, 10.814], [6.162, 1.44, 10.411], [9.776, 0.745, 18.446], [0.325, 4.468, 15.971], [9.48, -0.147, 16.04], [10.046, 4.493, 18.56], [5.445, 9.57, 17.016], [0.919, 2.762, 17.544], [5.794, 2.701, 18.857], [0.632, 6.308, 17.479], [4.562, 1.079, 18.478], [8.518, 6.729, 16.112], [2.011, 9.733, 20.504], [9.345, 9.571, 14.528], [9.085, 4.993, 14.635]]}, "run_times": ["melt and quench of 2 cells with the learned potential PET-MAD, 64 runs (168 atoms): 2,134 to 11,784 s each on 4 vCPUs (AMD EPYC, Intel Xeon).", "r²SCAN relaxation, 128 runs (168 atoms): 155 to 1,141 s each on 16 vCPUs (AMD EPYC, Intel Xeon).", "HSE06 single point, 4 runs (168 atoms): 984 to 2,833 s each on 16 vCPUs (AMD EPYC, Intel Xeon)."]}